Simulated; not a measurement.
{"formula": "TlNdTe2", "space_group": "R-3m", "property": "band gap under pressure", "method": {"name": "r²SCAN+rVV10, from cells of slightly less and more volume with the shape and atoms relaxed, at 0 K", "program": "our DFT code", "known_error": "In our tests of r²SCAN on nine mostly stiff crystals without moments, the gap's dE/d ln V was on average 1.0 eV from the measured one and its dE/dP 7 meV per GPa, though a soft crystal's error per GPa can be many times that; none of those tests used our PAW files with 4f in the core."}, "notes": ["With 4f held in the core, the band edges are those of the other electrons, and the real crystal may have a 4f level between them.", "The slopes leave out spin–orbit coupling, which can change them.", "The remaining notes are on the crystal's structure and ground state.", "Nd is calculated as trivalent, with its 4f electrons held in the core, so their moment and levels are left out. Its PAW file is pslibrary's, regenerated with an added f projector that was set by agreement with VASP.", "Without spin–orbit coupling, a narrow gap in r²SCAN+rVV10 of a compound of Sb, Te, Hg or Tl can be too wide as well as too narrow.", "With spin–orbit coupling a gap in r²SCAN+rVV10 is usually too narrow, so it needn't be nearer the real one than the gap without.", "The ground state's values with spin–orbit coupling are our DFT code's without it, plus the changes that VASP finds in r²SCAN, since our DFT code can't add it with our PAW files that hold 4f electrons in the core."], "caution": "The crystal's structure or ground state is in some doubt; see the notes after the results.", "structure": {"cell": {"a": 4.529, "c": 24.226}, "sites": [["Tl", "3a", 0, 0, 0], ["Nd", "3b", 0, 0, 0.5], ["Te", "6c", 0, 0, 0.2412]], "relaxed_in": "r²SCAN+rVV10", "starting_structure": "a calculated one from the Materials Project"}, "values": {"gap_slope_with_pressure_meV_per_GPa": -157, "gap_slope_with_log_volume_eV": 5.36, "least_direct_gap_slope_with_log_volume_eV": 3.55, "hydrostatic_bulk_modulus_GPa": 34.1}, "ground_state": {"method": "r²SCAN+rVV10", "program": "our DFT code", "energy_above_hull_meV_per_atom": 0, "band_gap_eV": 0.71, "band_gap_with_spin_orbit_eV": 0.6, "magnetic_order_without_4f_moments": "none"}, "repeats": [{"of": "a calculation under pressure", "report": ["This is VASP's calculation of the response to pressure, in r²SCAN+rVV10, after the crystal was relaxed again.", "Under pressure: with 2% less and more volume (steps of 0.02 in ln V), and the shape and atoms relaxed, the pressure changes by +0.71 and −0.65 GPa, which is a bulk modulus of 33.9 GPa.", "The r²SCAN+rVV10 gap changes by −108 meV when squeezed and by +103 meV when stretched, so dE/d ln V is 5.29 eV and dE/dP is −155.8 meV per GPa.", "The least direct gap changes by −72 meV when squeezed and by +67 meV when stretched, so its dE/d ln V is 3.49 eV and its dE/dP is −102.7 meV per GPa.", "To allow for noise, this repeat takes a kink 1.5 times as large as a first run would. It may leave a strained cell's shape less fully relaxed, and doesn't refine its search for the band edges.", "The f projector that our DFT code uses for Nd was set by agreement with VASP, so the two codes aren't wholly independent here."], "run_times": {"this_calculation": ["The learned potential PET-OMat, finite-difference Hessian to precondition DFT's relaxation, 4 runs (4 atoms): 8 to 10 s each on 4 vCPUs (Intel Xeon), summing to 36 s."]}}], "notes_on_the_results": {"notes": ["With 2% less and more volume (steps of 0.02 in ln V), and the shape and atoms relaxed, the pressure changes by +0.71 and −0.65 GPa, which is a bulk modulus of 34.1 GPa. Each 1% of volume changes a by 0.34% and c by 0.33%.", "The r²SCAN+rVV10 gap changes by −110 meV when squeezed and by +105 meV when stretched, so dE/d ln V is 5.36 eV and dE/dP is −157.2 meV per GPa.", "The least direct gap changes by −73 meV when squeezed and by +69 meV when stretched, so its dE/d ln V is 3.55 eV and its dE/dP is −104.1 meV per GPa.", "The remaining notes are on the crystal's structure and ground state.", "The ground state's band edges weren't searched for again with spin–orbit coupling, so its gap with that may be too wide."]}, "run_times": {"this_property": ["Our DFT code, r²SCAN+rVV10 relaxation in a fixed cell, 5 runs (4 atoms, 256 k-points): from 13 s (1 step) to 17 s (3 steps) on 4 vCPUs (AMD EPYC), summing to 76 s.", "Our DFT code, r²SCAN+rVV10 single point with band energies, 3 runs (4 atoms, 196 k-points, bands at 39 k-points): 9 to 11 s each on 4 vCPUs (AMD EPYC), summing to 30 s.", "Together these used 7.1 vCPU-minutes."]}}